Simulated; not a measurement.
{"formula": "Y6C2Se2S", "space_group": "C2/m", "property": "relaxed structure and formation energy", "method": {"name": "r²SCAN", "program": "dft", "known_error": "On compounds other than oxides and halides in our tests, it missed measured formation enthalpies by 0.06 eV per atom and volumes by 1.6% on average. Its competing phases and elements may have used any of our builds. Put on one zero, their energies agreed within 0.13 meV per atom in nine of ten, but about one magnetic run in fifty ended in another state."}, "notes": ["A learned potential took the relaxation's first steps, and DFT finished it. No distortion of lower symmetry was looked for, except any that an order of spins or orbitals brings, so the crystal may be unstable against one.", "The hull is built from a list of measured and predicted phases of these elements, in the same method. Most of those were relaxed by a learned potential and then loosely by DFT, which in a few left the potential's cell as it was.", "In our tests the cohesive energies of 22 transition metals missed by 0.4 eV per atom on average, and a compound carries its elements' errors in proportion.", "The states at the Fermi level are averaged over about 0.1 eV.", "A label such as Y1 counts that element's sites, in the structure's order.", "The formation energy is relative to hcp Y (ferromagnetic in r²SCAN, unlike the real metal; the moments lower that metal by about 40 meV per Y atom), graphite, trigonal Se and orthorhombic S₈.", "Our list of phases has no other structure of this formula, so none was compared."], "structure": {"cell": {"a": 6.569, "b": 11.417, "c": 6.799, "beta": 107.6}, "sites": [["Y", "4i", 0.2958, 0, 0.7847], ["Y", "8j", 0.2467, 0.1785, 0.2132], ["C", "4g", 0, 0.3307, 0], ["Se", "4h", 0, 0.1585, 0.5], ["S", "2a", 0, 0, 0]], "relaxed_in": "r²SCAN", "before_relaxation": {"source": "a calculated one from the Alexandria database", "space_group": "C2/m", "cell": {"a": 6.579, "b": 11.427, "c": 6.832, "beta": 107.54}, "sites": [["Y", "4i", 0.2958, 0, 0.7858], ["Y", "8j", 0.2462, 0.1785, 0.2127], ["C", "4g", 0, 0.3305, 0], ["Se", "4h", 0, 0.1584, 0.5], ["S", "2a", 0, 0, 0]]}}, "values": {"formation_energy_eV_per_atom": -1.451, "energy_above_hull_meV_per_atom": 12, "cohesive_energy_eV_per_atom": 5.81, "band_gap_eV": 0.0, "states_at_fermi_level_per_eV_per_atom": 0.3, "unenhanced_sommerfeld_coefficient_mJ_per_K2_per_mol_of_atoms": 0.71, "density_g_per_cm3": 5.11, "volume_Å3_per_atom": 22.09, "magnetic_order": "none", "dimensions_of_bonding": 3, "is_polar": false, "nearest_neighbours_Å": {"Y–C": 2.51, "Y–S": 2.73, "Y–Se": 2.84}, "neighbours": {"Y1": "2 C at 2.55 Å, 1 S at 2.76 Å, 2 Se at 2.92 Å and 7 Y at 3.32 to 3.68 Å", "Y2": "2 C at 2.51 and 2.52 Å, 1 S at 2.73 Å, 2 Se at 2.84 and 2.90 Å and 7 Y at 3.34 to 3.68 Å", "C": "6 Y (2 at 2.51, 2 at 2.52 and 2 at 2.55 Å)", "Se": "6 Y (2 at 2.84, 2 at 2.90 and 2 at 2.92 Å)", "S": "6 Y (4 at 2.73 and 2 at 2.76 Å)"}, "lowest_mixture_of_other_formulas": [{"formula": "Y2CSe", "space_group": "R-3m", "share_of_atoms": 0.364, "formation_energy_eV_per_atom": -1.41, "structure_is_from": "Alexandria"}, {"formula": "Y6C2Se3S", "space_group": "C2/m", "share_of_atoms": 0.364, "formation_energy_eV_per_atom": -1.698, "structure_is_from": "Alexandria"}, {"formula": "Y3CS2", "space_group": "C2/m", "share_of_atoms": 0.182, "formation_energy_eV_per_atom": -1.829, "structure_is_by_analogy": true}, {"formula": "Y", "share_of_atoms": 0.091}], "energy_above_that_mixture_meV_per_atom": 12}, "notes_on_the_results": {"notes": ["Through its 2 C, 2 Se and 1 S, each Y shares edges with 8 Y, and corners with 9 Y (Y–C/Se/S–Y 91 to 180°).", "No lower state came from starting with parallel spins."]}, "run_times": {"relaxation_and_ground_state": ["The learned potential PET-MAD, first guess at the structure, which DFT may not use (11 atoms): 13 s on 4 vCPUs (Intel Xeon).", "r²SCAN single point, 2 runs (11 atoms): 12 s (135 k-points, light settings) and 24 s (36 k-points, spin-polarised) on 4 vCPUs (AMD EPYC).", "r²SCAN single point, 3 runs (11 atoms): from 9 s (135 k-points, spin-polarised, light settings) to 12 s (448 k-points) on 16 vCPUs (AMD EPYC), summing to 31 s.", "r²SCAN relaxation (11 atoms, 180 k-points, 6 steps): 14 s on 16 vCPUs (AMD EPYC).", "r²SCAN single point with band energies (11 atoms, 192 k-points, bands at 269 k-points): 16 s on 16 vCPUs (AMD EPYC).", "Together these used 20 vCPU-minutes."]}}